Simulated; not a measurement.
{"material": "amorphous Al₅₉Na₃₀Ti₁₁ oxide", "family": "silicate glasses and oxynitrides", "design": {"base": "Al", "second": "Ti", "second_percent": 11, "third": "Na", "third_percent": 30, "fourth": null, "fourth_percent": 0, "nitrogen": 0}, "nominal_atomic_percent": {"Al": 26.16, "Na": 13.3, "O": 55.65, "Ti": 4.88}, "method": "One cell of this glass, which learned potentials quenched from the melt and DFT then relaxed. One cell's values scatter about the glass's. Springs kept the hot anions from pairing. So fast a quench leaves more disorder than a real glass has, and the composition may really crystallise or unmix. VASP then calculated the cells in r²SCAN+rVV10 at one k-point, without spin. A cell counts as relaxed if no force is over 0.15 eV/Å. A learned potential proposes how the ions follow a strain or a field, and directions in which it slides are pinned. That can leave one cell's modulus a fifth too high. The moduli are Voigt's averages, an upper bound. Neighbours are counted within 1.32 times the cation's usual distance to its three nearest anions, and their means are over the cations. The mean bond length averages each kind of bond's median. The formation energy is from the elements' crystals and molecules, whose runs had their own cutoff and k-meshes, with no correction. The electrons' responses are plain r²SCAN's. The spectrum is of independent electrons on a finer mesh, with the empty bands raised by HSE06's shift. Tauc's line is fitted where α is 30,000 to 200,000 per cm, and no gap is given where it ends well below the cells' lowest transitions. The index is at 633 nm, from ε∞ in a finite field, with that spectrum's dispersion.", "check_against_measurements": {"summary": "Against measurements on dense films and bulk glasses of oxides and oxynitrides, this method's mean error, and its root-mean-square error in a change, were: density 1% low and 5% (45 cases); Young's modulus 18% low and 21% (29 cases); index 1% high and 3% (34 cases); dielectric constant κ 3% low and 37% (76 cases); Tauc gap 13% low and 23% (31 cases, and 1 with no value). Over amorphous materials of all sorts, they were 1% high and 2% for 50 bond lengths, and 1% high and 13% for 53 coordination numbers. No formation energy or thermal conductivity was compared.", "properties": {"density": {"bar": "met", "least_change_taken_as_resolved": "12%"}, "Young's modulus": {"bar": "missed, with an error in a change of 21% (23% among films), against a bar of 11% and 64% for predicting no change", "least_change_taken_as_resolved": "26%"}, "refractive index": {"bar": "missed, with an error in a change of 4.1% among films, against a bar of 3.5% and 19% for predicting no change", "least_change_taken_as_resolved": "7%"}, "dielectric constant κ": {"bar": "missed, with an error in a change of 37% (45% among films), against a bar of 15% and 90% for predicting no change", "least_change_taken_as_resolved": "57%"}, "Tauc gap": {"bar": "missed, with an error in a change of 23%, against a bar of 9% and 39% for predicting no change", "least_change_taken_as_resolved": "26%"}, "mean bond length": {"bar": "missed, with an error in a change of 2.7% among films, against a bar of 2% and 22% for predicting no change", "least_change_taken_as_resolved": "4%"}, "mean coordination number": {"bar": "missed, with an error in a change of 13% (15% among films), against a bar of 10% and 69% for predicting no change", "least_change_taken_as_resolved": "17%"}}}, "atoms_in_the_cell": {"Al": 27, "Na": 13, "O": 57, "Ti": 5}, "density_g_per_cm3": 2.839, "youngs_modulus_gpa": 95.25, "mean_coordination": 4.822, "mean_bond_length_angstrom": 2.045, "formation_energy_ev_per_atom": -3.001, "bulk_modulus_gpa": 69.042, "shear_modulus_gpa": 37.498, "failures": [], "structure_from_the_learned_potential": {"cubic_cell_side_angstrom": 10.845, "positions_angstrom": {"Al": [[9.512, 10.309, 9.317], [0.245, 4.766, 0.511], [5.581, 9.982, 1.969], [2.142, 8.385, 7.439], [7.049, 1.359, 3.023], [2.417, 10.704, 1.99], [0.753, 6.506, 6.055], [0.775, 2.55, 2.388], [8.527, 3.082, 1.579], [10.391, 3.748, 6.924], [4.243, 5.642, 4.447], [1.621, 5.659, 2.978], [3.149, 4.051, 9.753], [4.47, 7.135, 1.891], [6.896, 0.82, 10.672], [4.574, 9.774, 7.143], [3.92, 6.44, 7.601], [0.782, 9.456, 10.243], [2.078, 10.765, 5.149], [4.892, 5.826, 10.569], [7.496, 8.983, 7.323], [9.575, 1.802, 4.664], [6.864, 5.569, 2.623], [9.125, 4.024, 9.425], [6.469, 3.768, 9.936], [4.864, 1.248, 5.237], [8.03, 9.79, 4.349]], "Na": [[9.338, 5.332, 4.432], [7.923, 1.526, 7.543], [2.013, 6.816, 10.524], [0.698, 2.016, 10.349], [9.15, 7.079, 0.737], [10.046, 7.187, 8.567], [4.287, 2.433, 1.764], [1.418, 1.308, 7.809], [3.68, 9.455, 10.154], [6.197, 8.41, 9.773], [0.511, 8.438, 2.921], [6.727, 3.638, 5.511], [3.847, 8.829, 4.381]], "O": [[7.624, 7.453, 8.181], [7.676, 4.068, 8.326], [8.668, 2.048, 3.141], [6.991, 1.823, 1.33], [1.578, 8.433, 9.082], [5.005, 10.416, 5.529], [0.509, 0.19, 5.945], [4.802, 7.068, 5.319], [3.561, 5.668, 9.186], [5.355, 2.095, 6.727], [8.679, 0.351, 5.256], [7.607, 5.87, 5.986], [8.335, 0.596, 9.77], [3.315, 6.296, 3.0], [8.224, 4.606, 2.352], [1.143, 3.219, 6.379], [5.866, 5.17, 4.008], [5.783, 2.011, 3.979], [6.004, 2.005, 9.577], [7.014, 10.43, 3.058], [2.334, 6.647, 6.833], [2.732, 9.645, 6.351], [0.764, 6.295, 4.34], [1.999, 10.05, 3.585], [6.149, 10.156, 0.316], [9.953, 5.387, 10.172], [10.436, 5.495, 6.84], [1.764, 9.523, 0.832], [7.557, 7.043, 3.351], [1.729, 4.157, 10.705], [5.139, 8.47, 2.662], [7.323, 8.693, 5.57], [6.423, 5.64, 9.742], [3.141, 2.712, 8.672], [3.032, 1.466, 5.075], [1.741, 1.421, 1.553], [4.057, 8.185, 7.916], [10.234, 3.056, 8.531], [8.056, 3.484, 10.722], [4.154, 0.137, 1.979], [1.755, 3.894, 3.045], [10.383, 3.254, 1.294], [0.375, 2.049, 4.019], [9.916, 8.878, 10.318], [0.678, 6.11, 1.567], [5.676, 5.912, 1.422], [5.33, 5.445, 7.281], [4.718, 3.987, 10.683], [4.101, 7.36, 0.212], [9.097, 9.754, 7.606], [0.393, 8.23, 6.539], [9.676, 9.088, 4.325], [6.198, 9.885, 7.93], [3.313, 4.356, 5.113], [3.849, 0.126, 8.333], [9.209, 3.07, 5.802], [0.32, 0.084, 9.38]], "Ti": [[2.053, 3.089, 4.898], [6.661, 6.977, 4.934], [4.611, 1.713, 8.326], [6.987, 5.748, 7.818], [10.189, 9.699, 5.984]]}}, "structure_relaxed_by_dft": {"cubic_cell_side_angstrom": 10.842, "positions_angstrom": {"Al": [[9.518, 10.312, 9.322], [0.24, 4.767, 0.514], [5.58, 9.969, 1.967], [2.148, 8.38, 7.432], [7.041, 1.361, 3.014], [2.427, 10.701, 1.99], [0.746, 6.503, 6.065], [0.774, 2.545, 2.391], [8.524, 3.081, 1.571], [10.378, 3.756, 6.919], [4.24, 5.649, 4.458], [1.612, 5.658, 2.984], [3.146, 4.039, 9.754], [4.457, 7.124, 1.893], [6.881, 0.813, 10.661], [4.57, 9.765, 7.131], [3.918, 6.429, 7.605], [0.793, 9.455, 10.238], [2.084, 10.757, 5.154], [4.889, 5.817, 10.569], [7.492, 8.997, 7.325], [9.564, 1.814, 4.651], [6.864, 5.568, 2.616], [9.118, 4.016, 9.42], [6.466, 3.766, 9.924], [4.861, 1.253, 5.235], [8.031, 9.797, 4.349]], "Na": [[9.321, 5.328, 4.423], [7.906, 1.528, 7.555], [2.005, 6.799, 10.502], [0.718, 2.018, 10.353], [9.179, 7.076, 0.755], [10.031, 7.201, 8.571], [4.306, 2.428, 1.764], [1.397, 1.339, 7.805], [3.687, 9.443, 10.137], [6.187, 8.388, 9.768], [0.51, 8.449, 2.92], [6.706, 3.658, 5.524], [3.857, 8.837, 4.37]], "O": [[7.61, 7.462, 8.173], [7.667, 4.06, 8.316], [8.667, 2.039, 3.122], [6.972, 1.82, 1.321], [1.588, 8.431, 9.075], [5.016, 10.415, 5.522], [0.527, 0.175, 5.969], [4.811, 7.081, 5.316], [3.565, 5.653, 9.183], [5.346, 2.097, 6.728], [8.683, 0.361, 5.258], [7.602, 5.885, 5.98], [8.33, 0.594, 9.773], [3.304, 6.298, 3.013], [8.222, 4.599, 2.357], [1.135, 3.234, 6.372], [5.862, 5.189, 4.004], [5.785, 2.02, 3.981], [6.004, 1.999, 9.564], [7.02, 10.425, 3.047], [2.334, 6.637, 6.831], [2.753, 9.622, 6.335], [0.751, 6.284, 4.349], [2.006, 10.046, 3.586], [6.129, 10.146, 0.308], [9.948, 5.379, 10.165], [10.419, 5.505, 6.861], [1.783, 9.523, 0.828], [7.574, 7.038, 3.346], [1.729, 4.168, 10.707], [5.154, 8.452, 2.659], [7.337, 8.7, 5.574], [6.414, 5.642, 9.729], [3.132, 2.695, 8.68], [3.031, 1.461, 5.086], [1.747, 1.42, 1.557], [4.069, 8.173, 7.914], [10.225, 3.044, 8.521], [8.049, 3.486, 10.717], [4.162, 0.138, 2.0], [1.745, 3.895, 3.049], [10.381, 3.252, 1.291], [0.376, 2.039, 4.025], [9.925, 8.876, 10.317], [0.668, 6.112, 1.572], [5.658, 5.892, 1.424], [5.329, 5.441, 7.265], [4.72, 3.973, 10.675], [4.09, 7.346, 0.213], [9.096, 9.757, 7.614], [0.402, 8.231, 6.539], [9.684, 9.101, 4.329], [6.189, 9.897, 7.931], [3.32, 4.345, 5.108], [3.832, 0.116, 8.32], [9.205, 3.088, 5.786], [0.328, 0.089, 9.379]], "Ti": [[2.051, 3.089, 4.897], [6.664, 6.995, 4.924], [4.602, 1.697, 8.323], [6.987, 5.751, 7.807], [10.187, 9.7, 5.991]]}}, "run_times": ["melt and quench on the learned potential PET-MAD-S 1.6 (with VASP's single points, to correct its pressure), 6 runs (97 to 102 atoms): 6,269 to 6,856 s each on 4 vCPUs (AMD EPYC).", "r²SCAN+rVV10 relaxation in VASP, 6 runs (97 to 102 atoms): 570 to 1,937 s each on 16 vCPUs (AMD EPYC, Intel Xeon).", "r²SCAN response to a field in VASP, 4 runs (97 to 102 atoms): 1,201 to 2,758 s each on 16 vCPUs (AMD EPYC).", "r²SCAN+rVV10 force constants in VASP, 4 runs (97 to 102 atoms): 1,232 to 1,383 s each on 16 vCPUs (AMD EPYC).", "r²SCAN+rVV10 elastic constants in VASP, 6 runs (97 to 102 atoms): 1,470 to 2,737 s each on 16 vCPUs (AMD EPYC, Intel Xeon).", "HSE06 levels in VASP, 4 runs (97 to 102 atoms): 105 to 166 s each on 16 vCPUs (AMD EPYC, Intel Xeon).", "r²SCAN optical spectrum in VASP, 4 runs (97 to 102 atoms): 486 to 642 s each on 16 vCPUs (AMD EPYC, Intel Xeon)."]}